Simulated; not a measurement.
{"formula": "Ag2ZnSnTe4", "space_group": "I-4", "property": "lattice thermal conductivity", "of": {"temperature_K": 600}, "method": {"name": "the phonons' Boltzmann equation with three-phonon, four-phonon and isotope scattering, and wave-like tunnelling between branches, on forces from r²SCAN+rVV10", "program": "The DFT code, phono3py 4.13 and FourPhonon 1.3, with our own scripts for the force constants", "known_error": "In our tests near 300 K, some in PBEsol, crystals that were too anharmonic for this method or had imaginary modes came out at 0.3 to 4 times the measured value."}, "notes": ["The crystal is taken as perfectly ordered, and any mixing of its elements on one kind of site, as in a solid solution, would usually lower the conductivity, and greatly if their masses differ widely.", "An element's sites are numbered in the order in which the structure lists them.", "Wavevectors q are in the reciprocal axes of the conventional cell.", "The values leave out spin–orbit coupling.", "The remaining notes are on the crystal's structure and ground state.", "The ground state's two gaps alone don't show whether spin–orbit coupling has inverted the bands.", "r²SCAN+rVV10 puts Cu's and Ag's filled d levels too high, so such a compound's gap is typically 0.6 to 1.1 eV too narrow, and can close.", "With spin–orbit coupling a gap in r²SCAN+rVV10 is usually too narrow, unless the bands are inverted, so it needn't be nearer the real one than the gap without."], "caution": "Some of these results are doubtful; see the notes after them.", "structure": {"cell": {"a": 6.388, "c": 12.38}, "sites": [["Ag", "2a", 0, 0, 0], ["Ag", "2c", 0, 0.5, 0.25], ["Zn", "2b", 0, 0, 0.5], ["Sn", "2d", 0, 0.5, 0.75], ["Te", "8g", 0.241, 0.2419, 0.3806]], "relaxed_in": "r²SCAN+rVV10", "starting_structure": "a calculated one, made by putting other elements into a structure from the Materials Project or the Crystallography Open Database and relaxing it with the learned potential PET-OMat"}, "values": {"conductivity_W_per_m_K": null}, "ground_state": {"method": "r²SCAN+rVV10", "program": "dft", "energy_above_hull_meV_per_atom": 18, "magnetic_order": "none"}, "notes_on_the_results": {"notes": ["The conductivity isn't settled, since in displacements as large as thermal motion's at 600 K the cubic forces are 33.3% of the harmonic ones, and we trust force constants of the lattice at rest only up to 30%. The fitted force constants give no imaginary phonon.", "Its phonons' widths are on average 10.7% of their frequencies, where we trust this perturbation theory only up to 8%. Without four-phonon scattering, whose calculated rates are unsure once they are so high, the mean width would be 6.5%. The solution itself came to 0.67 W/(m K), as a mean over directions. That and the figures below may be far off, and count as no values. In our tests, crystals that were too anharmonic mostly came out at 0.4 to 0.9 times their measured conductivities, but CuI at 4 times. The force constants were fitted to the forces in 178 randomly displaced supercells, with Born charges found by perturbation theory with r²SCAN.", "By direction, the solution came to 0.67 W/(m K) in the plane of a and b, and 0.66 along c.", "The heat capacity is 1.30 MJ/(m³ K). In displacements as large as classical thermal motion's, the cubic forces are 33% of the harmonic ones. The strongest bonds set that figure, which says little of a loosely held atom. Over all the modes, most of which carry little heat, the phonons' widths are on average 10.7% of their frequencies, and would be 6.5% without four-phonon scattering. Four-phonon collisions make 41% of the scattering of those that carry the heat.", "Half of the heat is carried by phonons below 17 cm⁻¹, and nine tenths below 64, in a spectrum that reaches 189 and whose widest gap runs from 143 to 169. Half is carried by free paths of over 30 nm, in modes that hold 0.35% of the heat capacity. Half is carried by phonons that are faster than 1.5 km/s, and half by those that live longer than 20 ps. These medians follow whichever modes still carry the heat, so more scattering can raise them.", "By frequency, in steps of 10 cm⁻¹ from zero, the shares of the heat are 20, 38, 14, 7, 6, 3, 5 and 3%, with 4% above 80. By branch, counted from the lowest at each wavevector, the first 6 carry 34, 25, 14, 2, 5 and 4%, and the other 18 together 16%.", "These are the 8 modes with the largest shares of the heat on this mesh of 1,210 wavevectors, each with its number of equivalent wavevectors, its frequency, speed and lifetime, and their joint share: branch 1 at q = (1/11, 0, 0), ×4, 8 cm⁻¹, 1.8 km/s, 100 ps, 5.7%; branch 3 at q = (0, 0, 1/5), ×2, 17 cm⁻¹, 3.0 km/s, 57 ps, 5.5%; branch 2 at q = (1/11, 0, 0), ×4, 9 cm⁻¹, 1.7 km/s, 88 ps, 4.6%; branch 3 at q = (1/11, 0, 0), ×4, 15 cm⁻¹, 3.1 km/s, 26 ps, 4.5%; branch 1 at q = (1/11, 0, 1/5), ×8, 9 cm⁻¹, 1.2 km/s, 92 ps, 4.3%; branch 2 at q = (1/11, 0, 1/5), ×8, 14 cm⁻¹, 1.8 km/s, 36 ps, 3.7%; branch 1 at q = (1/11, 1/11, 1/5), ×8, 12 cm⁻¹, 1.3 km/s, 56 ps, 2.6%; branch 2 at q = (1/11, 1/11, 0), ×4, 13 cm⁻¹, 1.8 km/s, 48 ps, 2.5%. The modes nearest Γ also stand for the longer waves that the mesh misses, so their shares, and those of the lowest frequencies, depend on the mesh. The four-phonon rates are sampled at random, so the lifetime and share of a mode that is scattered mostly that way can be far off.", "It would be 74% higher without four-phonon scattering, the same with one isotope of each element, and the same by relaxation times, which treat every collision as resisting the flow. Tunnelling between modes gives 19% of it, or 0.13 W/(m K), which is left out of the shares of the heat above. Our own correction for the longest sound waves, which phono3py's mesh samples poorly, gives 14% of the conductivity. In grains of 100 nm, whose walls scatter every phonon, it is 0.50 W/(m K), or 75% as much. That includes 0.13 W/(m K) of tunnelling, which was calculated again with the walls' scattering added to the modes' widths. Of the heat in those grains, tunnelling aside, half is carried below 23 cm⁻¹ and nine tenths below 71, and the lowest three branches carry 61%. With tunnelling, the conductivity within such a grain is 0.51 W/(m K) along a, 0.51 along b and 0.47 along c. Tunnelling isn't calculated again for the mean values without four-phonon scattering and with one isotope of each element, but is held at 0.13 W/(m K).", "By the fitted force constants, the lowest optical mode at Γ is 26 cm⁻¹, moving the atoms mostly perpendicular to c, with 52% of its kinetic energy on Ag (27% on Ag2 and 25% on Ag1) and 42% on Te; and the lowest mode of the waves that double the cell, at the zone-boundary point q = (0, 0, 1), is 25 cm⁻¹, moving the atoms mostly perpendicular to c, with 57% of its kinetic energy on Ag (30% on Ag1 and 28% on Ag2) and 42% on Te. Under 40 cm⁻¹ the fit can be off by tens of cm⁻¹, and can hide a weak instability. A mode can be low because its atoms are heavy, so these shares needn't show which atom is held most loosely.", "At 600 K its phonons are strongly damped. Heat then also shifts their frequencies, which is left out, and can change the value by a third or more.", "A separate calculation of its harmonic spectrum, by frozen waves, found no imaginary mode at its own wavevectors."]}, "run_times": {"this_property": ["Drawing of randomly displaced supercells: 2 s on 4 vCPUs (Intel Xeon).", "r²SCAN+rVV10 single point, 159 runs: from 18 s (24 atoms, 16 k-points) to 8.1 min (40 atoms, 16 k-points) on 4 vCPUs, summing to 3.9 h.", "r²SCAN+rVV10 single point, 12 runs: from 3 s (40 atoms, 16 k-points) to 5 s (40 atoms, 60 k-points) on one H100 GPU, summing to 46 s.", "r²SCAN+rVV10 single point, 11 runs: from 7 s (24 atoms, 16 k-points) to 57 s (40 atoms, 16 k-points) on 16 vCPUs, summing to 5.9 min.", "r²SCAN DFPT permittivity and Born charges with their ground state (8 atoms, 144 k-points, further k-points of its own for the field's response): 7.0 min on 4 vCPUs (Intel Xeon 6975P-C).", "phono3py and FourPhonon, phonon Boltzmann transport with three-phonon scattering and randomly sampled four-phonon processes, after a fit of force constants to given forces (8 atoms, 1,210 three-phonon q-points): 2.6 min on 16 vCPUs (Intel Xeon).", "Together these used 18 vCPU-hours and 46 s of an H100."]}}